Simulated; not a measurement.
{"formula": "CrIrSbO6", "space_group": "P4_2nm", "property": "refractive index and optical absorption", "method": {"name": "r²SCAN+U by independent particles, moved to HSE06's gap, without excitons, local fields, phonons or spin–orbit coupling", "program": "dft", "known_error": "We have no test on magnets, and in our tests on 54 other crystals with direct gaps over 1.2 eV, it missed the refractive index measured below the gap by 3% on average."}, "notes": ["Spin–orbit coupling, which is left out, may change the gap and this spectrum.", "The onsets share the error of HSE06's gap. In our tests on 44 magnetic insulators of 3d metals, HSE06 missed the measured gap, mostly an edge of absorption, by 0.7 eV on average, and was usually too wide.", "Coordinates of k are in the reciprocal axes of the conventional cell.", "The remaining notes are on the crystal's structure and ground state.", "The magnetic orders were compared without spin–orbit coupling, which is strong on Ir, and can change which is lowest.", "r²SCAN+U can choose the wrong magnetic order, or give one to a crystal that really has none."], "caution": "Some of these results are doubtful; see the notes after them.", "structure": {"cell": {"a": 4.565, "c": 9.314}, "sites": [["Cr", "2a", 0, 0, 0], ["Ir", "2a", 0, 0, 0.3341], ["Sb", "2a", 0, 0, 0.6671], ["O", "4c", 0.1926, 0.1926, 0.1642], ["O", "4c", 0.1951, 0.1951, 0.5014], ["O", "4c", 0.1948, 0.1948, 0.8353]], "relaxed_in": "r²SCAN+U (U = 1 eV on Cr)", "starting_structure": "a calculated one from the Alexandria database"}, "values": {"refractive_index_at_long_wavelengths": 2.59, "electronic_permittivity": 6.68, "refractive_index_at_589_nm": 1.8, "refractive_index_at_589_nm_by_polarisation": {"across c": 1.87, "along c": 1.67}, "birefringence_at_long_wavelengths": 0.185, "birefringence_at_589_nm": 0.202, "abbe_number": null, "onset_of_direct_absorption_at_1_per_μm_eV": 1.7, "onset_above_band_gap_eV": 0.15, "onset_of_direct_absorption_at_10_per_μm_eV": 1.71, "direct_absorption_at_589_nm_per_μm": 9.1, "efficiency_of_an_ideal_solar_cell_0.5_μm_thick_by_direct_absorption_percent": 24.0}, "ground_state": {"method": "r²SCAN+U", "program": "dft", "energy_above_hull_meV_per_atom": 35, "magnetic_order": "ferrimagnetic"}, "notes_on_the_results": {"notes": ["Every transition is moved up by 1.21 eV, which makes the least direct gap 1.70 eV, as in HSE06. The band gap in HSE06 is 1.55 eV, and without phonons nothing is absorbed between the two.", "The transition across r²SCAN+U's least direct gap, at a point near k = (0.35, 0, 0), is weak: its Kane energy 2|p|²/m is 0.11 eV, as a mean over polarisations (0.05 across c and 0.21 along c). That is summed over the 2 transitions within about 0.03 eV of the lowest. No transition at that point up to 3.0 eV higher has a mean Kane energy of 1 eV. But absorption is strong just above that gap, so the transition across the least direct gap doesn't describe the edge.", "Up to 9 eV, the mean ε₂, smoothed by 0.1 eV, has peaks of 8.6 at 1.8 eV, 3.3 at 3.0 eV, 3.5 at 4.4 eV and 8.3 at 7.7 eV.", "Light of 589 nm lies above the direct gap, so the index there is the real part of a complex one, which we haven't tested and which can change fast with the wavelength. The mean index rises by 0.5763 from 656 to 486 nm, for an Abbe number of 1.4, which doesn't count, since the crystal absorbs at or near those wavelengths.", "Sunlight (AM1.5G) offers 27.4 mA/cm² above the band gap of 1.55 eV, of which a film 500 nm thick on a mirror, with no reflection at its front, absorbs 21.0 by direct transitions. With only the radiative loss of a perfect absorber with that gap, a film's efficiency would be 24.0%. That is as uncertain as the absorption near the edge.", "The shift exceeds the gap that it corrects, so the strength of the absorption near the edge is uncertain. Where that absorption is strong, the index is uncertain too, even at long wavelengths. In a magnet one shift for all transitions is crude, and those within an ion's own shell, which colour many such crystals, are missing. If p, d or f levels of Ir and Sb form a band edge, spin–orbit coupling mixes them, which can brighten a weak or forbidden transition, though not one that parity forbids.", "HSE06 can hold up moments and open a false gap in a compound of a 4d or 5d metal that is really a metal, as many ruthenates and molybdates are.", "The remaining notes are on the crystal's structure and ground state.", "The crystal has moments on Ir, which has no U, and in our tests on such compounds the gap in r²SCAN+U was typically a third of HSE06's."]}, "run_times": {"this_property": ["HSE06 single point with band energies (18 atoms, 75 k-points, bands at 9 k-points, spin-polarised): 58 s on 16 vCPUs (AMD EPYC).", "r²SCAN+U single point with independent-particle optics (18 atoms, 196 k-points, 98-point k-mesh for the optics, 151 bands, k·p interpolation between the k-points, spin-polarised): 2.2 min on 4 vCPUs (AMD EPYC).", "r²SCAN+U single point with independent-particle optics (18 atoms, 196 k-points, 1 k-point for the optics, 41 empty bands, spin-polarised): 2.0 min on 4 vCPUs (AMD EPYC).", "Together these used 32 vCPU-minutes."]}}